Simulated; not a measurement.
{"formula": "BaAgInSn2", "space_group": "I-4m2", "property": "orbital make-up of the electronic states", "method": {"name": "r²SCAN, with Löwdin's projections of the states", "program": "our DFT code", "known_error": "In our tests on 61 crystals, our DFT code and VASP agreed within 0.05 eV on a centre and 1 point on a share nine times in ten, but another choice of orbitals often changes a share by 10 to 60% of itself, and typically moves a centre by 0.1 eV, or by 0.3 for an early metal's d and 0.7 for a metal's p."}, "notes": ["Our DFT code projects the states on free atoms' orbitals, made orthogonal by Löwdin's method, and our own script averages over energy, so counts and shares are approximate.", "A shell's centre is the mean energy of the middle 80% of its filled states, over all its element's atoms, and its marks are the means around their 10% and 90% points. Its count includes its share of the bonds, so a formally empty shell has one too.", "Energies are from the Fermi level, and states are counted down to −12 eV, or −17 for Ba 5p, In 5s, In 5p, Sn 5s and Sn 5p. A shell may have gaps between its marks, so its centre is a mean and needn't be a level. Weight in a distant band can pull a mark far out, and the centre too.", "Densities of states are of both spins, and are converged to about 5%, except beside narrow peaks and in dips. Those at the Fermi level are averaged over about 0.1 eV, so beside a steep edge they take in its tail.", "The rest of the states lies in shells that aren't named, such as most elements' outer s, or in no orbital, as between the atoms. Most metals' empty p shells aren't projected on, so their neighbours' counts and shares take in part of that weight.", "The empty d shell of Ba is projected on for the shares, and not for the counts.", "The d shell of Ba is wide enough to take in part of the neighbours' states, so its weight at the Fermi level can be too high.", "These states are calculated without spin–orbit coupling, which would split Ba 5p, In 5p and Sn 5p."], "caution": "The crystal's structure or ground state is in some doubt; see the notes after the results.", "structure": {"cell": {"a": 4.974, "c": 11.769}, "sites": [["Ba", "2a", 0, 0, 0], ["Ag", "2c", 0, 0.5, 0.25], ["In", "2d", 0, 0.5, 0.75], ["Sn", "4e", 0, 0, 0.379]], "relaxed_in": "r²SCAN", "starting_structure": "a calculated one from the Alexandria database"}, "values": {"filled_shells": {"Ba 5p": {"electrons_per_atom": 6.0, "centre_eV": -14.37, "lower_mark_eV": -14.4, "upper_mark_eV": -14.2}, "Ag 4d": {"electrons_per_atom": 9.8, "centre_eV": -4.97, "lower_mark_eV": -5.4, "upper_mark_eV": -4.2}, "In 5s": {"electrons_per_atom": 1.2, "centre_eV": -6.01, "lower_mark_eV": -9.3, "upper_mark_eV": -1.6}, "In 5p": {"electrons_per_atom": 2.2, "centre_eV": -3.84, "lower_mark_eV": -8.6, "upper_mark_eV": -1.1}, "Sn 5s": {"electrons_per_atom": 1.4, "centre_eV": -7.79, "lower_mark_eV": -9.5, "upper_mark_eV": -3.2}, "Sn 5p": {"electrons_per_atom": 3.2, "centre_eV": -2.8, "lower_mark_eV": -6.6, "upper_mark_eV": -0.7}}, "states_at_the_fermi_level_per_eV_per_atom": 0.2, "mean_states_per_eV_per_atom_in_ranges_from_the_fermi_level": {"−1.5 to 0 eV": 0.38, "−0.3 to 0 eV": 0.28, "0 to 0.3 eV": 0.22, "0 to 1.5 eV": 0.4}, "shares_at_the_fermi_level_percent": {"Sn 5p": 44, "Ba 5d": 16, "In 5p": 10, "In 5s": 9, "Sn 5s": 6, "Ag 4d": 3, "the rest": 12}, "states_at_the_fermi_level_per_eV_per_atom_of_its_element": {"Ba 5d": 0.15, "Ag 4d": 0.033, "In 5s": 0.093, "In 5p": 0.099, "Sn 5s": 0.03, "Sn 5p": 0.22}}, "ground_state": {"method": "r²SCAN", "program": "our DFT code", "energy_above_hull_meV_per_atom": 35, "magnetic_order": "none"}, "notes_on_the_results": {"notes": ["Within 1.5 eV of the Fermi level the density of states, per eV and atom and averaged over about 0.1 eV, is highest (0.65) at +0.50 eV. Within 1.5 eV of the Fermi level it is lowest (0.17) at +0.05 eV.", "The remaining notes are on the crystal's structure and ground state.", "Another structure of this formula, one from OQMD in space group I4mm, lies 29 meV per atom below the crystal."]}, "run_times": {"this_property": ["Our DFT code, r²SCAN single point with density of states, 2 runs (5 atoms, 8×8×8 k-mesh, 14×14×14 k-mesh for the density of states): 1.9 to 2.2 min each on 4 vCPUs (Intel Xeon).", "Of these, the runs added for the analysis of the shells (methods run: r²SCAN) used 8.8 vCPU-minutes.", "Of these, the runs added for the analysis of the Fermi level (methods run: r²SCAN) used 7.5 vCPU-minutes.", "A calculation may also rest on runs that weren't added for it."]}}